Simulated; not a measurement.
{"fragment": "cyclo[CCCHCHCH]", "formula": "C5H3", "covered_by": "Si*, 19 in the cell, or 16.2 a nm²", "face": "CoSi(100)", "about": "Part of a network of reactions for the thermal atomic layer deposition of CoSi on itself. The slab was cut from the crystal at rev-vdW-DF2's lattice (a = 4.419 Å), and is 7.5 Å thick, with its lowest 50% of atoms held and Co and Si outermost. In rev-vdW-DF2 it had the lowest surface energy, by only 1 to 3%, of 29 endings of 6 low-index faces that aren't polar, each in its smallest cell, at chemical potentials midway between those of the film's equilibria with its two neighbouring solids. In rev-vdW-DF2's tests of this slab with Cl, CO and an adatom, a finer k-mesh than the energies' moved an energy of adsorption by up to 0.008 eV (0.5%), a wider cell (where the site was the same) by 0.005 eV (0.3%), and more held layers by 0.01 eV (0.7%), where the percentages are of those energies' mean size. The clean slab has no moment in rev-vdW-DF2, but r²SCAN+rVV10 has a magnetic state that is 20 meV an atom lower, which isn't used.", "method": "Plane-wave PAW DFT in our DFT code. rev-vdW-DF2 made the structures and vibrations, from starts that learned potentials proposed, and r²SCAN+rVV10, optB88-vdW and RPBE are single points on those structures. optB88-vdW is close kin to rev-vdW-DF2, so their agreement shows little. RPBE has no dispersion, so it binds large fragments too weakly, to the slab and to each other. A star marks what is adsorbed. Energies are electronic, with no zero-point energy unless they say so. PET-MAD ran with D3 dispersion. The slab is Co48Si48, with its lowest 48 atoms held, in a cell of 1.17 nm² by 27.5 Å, with a dipole correction. Its k-mesh is 2×2 shifted for structures and 3×3 for energies, which are extrapolated from a Gaussian smearing of 0.2 eV. Each energy had a search for lower electronic states. rev-vdW-DF2's also tested for a magnet, and the other methods have spin only where it found one. In a bond or a structure the slab's atoms are marked (s) and the layer's (l), and z is from the slab's highest atom under the layer alone. Atoms count as bonded within 1.22 times the sum of their covalent radii plus 0.1 Å, and hollows of different stacking aren't told apart. Wavenumbers are with the slab held still, so by the reduced mass the stretch of a bond to one of its atoms is too low, by up to about half where that atom is much the lighter. The layer is held still too, so the stretch of a heavy atom's bond to one of its light atoms can be several times too low. The layer serves as the surface. Its atoms stay near their places in the lowest arrangement found in which all touch the slab, and none of the slab's moves by over about 1.8 Å. Each energy is taken against that layer alone. Whatever the equation names is added to the whole layer. Whether such a layer would form, or last at a process's temperature, isn't tested here.", "the_layer_alone_in_rev-vdW-DF2": {"copies_by_their_bonds": {"Si to 1 Co and 1 Si": 6, "Si to 2 Co and 2 Si": 3, "Si to 1 Co": 3, "Si to 1 Si": 3, "Si to 2 Co and 3 Si": 2, "Si to 1 Co and 2 Si": 1, "Si to 2 Co and 1 Si": 1}, "contacts_of_bonding_length_between_copies": {"Si–Si": 30}}, "known_errors": ["Against 9 binding energies of H, O and small molecules on Ru, Rh and Ir, derived from measurements, the mean absolute error was 0.33 eV (29% of the mean size) in rev-vdW-DF2, 0.49 (43%) in r²SCAN+rVV10, 0.33 (29%) in optB88-vdW and 0.29 (25%) in RPBE. In rev-vdW-DF2, all of them were too strong. RPBE's error is mostly that of NH₃ and two alkanes, which it binds too weakly or not at all. In rev-vdW-DF2, 7 differences between them of over 0.2 eV (0.61 on average) were 25% off, and 100% had the right sign. So rev-vdW-DF2 missed our pass mark (0.2 eV and 25%, with differences under 50% off and 85% right in sign). Trends between faces are barely tested. No measured case had a halogen, a precursor or a large ligand, or was on Mo or a compound.", "That check is of clean faces. Among spectators only two values were checked, water's binding among O on Ru and CO's barrier to burning among O on Rh (with 0.44 of a layer, against the measured 0.5), and the mean absolute error was 0.18 eV (20% of the mean size) in rev-vdW-DF2, 0.33 (37%) in r²SCAN+rVV10, 0.18 (21%) in optB88-vdW and 0.27 (30%) in RPBE. These are too few for a pass.", "A lower arrangement may exist. A fragment that is no step's reactant has seldom had such a start.", "Of 161 random states and tops on covered faces, a search twice as long from another seed found one lower by over 0.1 eV for 29 (18%), by 1.12 eV at most, and only a higher one for 25. It found one for 1 of the 2 that had none.", "In 14 random cases with no spin in the narrower cells, VASP's r²SCAN+rVV10 gave the saddles' heights over their two ends within 0.008 eV of this program's on average (1.0% of their mean size), and 0.04 eV at worst."], "search": "The learned potential PET-MAD relaxed 112 starts, and then 96 changes to the lowest. Another learned potential relaxed the lowest again, with more starts. DFT relaxed 3 of the proposed structures.", "reaction": "5 CH4(g) → cyclo[CCCHCHCH]* + 8.5 H2(g)", "its_energy_eV": {"covered": {"rev-vdW-DF2": 4.96, "r²SCAN+rVV10": 5.59, "optB88-vdW": 4.8, "RPBE": 6.2, "range": "1.40 eV, 26% of their mean size (0.79 eV without RPBE)", "signs": "agree"}, "clean": {"rev-vdW-DF2": 6.13, "r²SCAN+rVV10": 6.79, "optB88-vdW": 6.26, "RPBE": 7.82}}, "rise_from_the_clean_face_eV": {"rev-vdW-DF2": -1.17, "r²SCAN+rVV10": -1.2, "optB88-vdW": -1.46, "RPBE": -1.62, "range": "0.45 eV, 33% of their mean size (0.29 eV without RPBE)", "signs": "agree"}, "in_rev-vdW-DF2": {"bonded": "C to 2 Si; C to 1 Si", "bonded_on_the_clean_face": "C to 1 Co and 1 Si; C to 2 Co and 1 Si; C to 1 Si; C to 1 Co (×2)", "bonds_to_the_slab_Å": {"C1–Si(l)": [1.94, 1.97], "C2–Si(l)": [1.85]}, "own_bonds_Å": {"C1–C2": 1.51, "C2–C3": 1.38, "C3–H4": 1.09, "C3–C5": 1.43, "C5–H6": 1.09, "C1–C7": 1.46, "C5–C7": 1.37, "C7–H8": 1.09}, "bader_charge_e": -1.94, "bader_charges_e": {"C1": -1.16, "C2": -0.79, "C3": -0.03, "H4": 0.04, "C5": -0.03, "H6": 0.04, "C7": -0.04, "H8": 0.04}, "work_function_eV": {"the_layer_alone": 4.51, "with_it": 4.48}, "structure_Å": "C1 0.00 0.00 3.15; C2 0.63 -1.31 3.54; C3 0.33 -1.54 4.86; H4 0.61 -2.43 5.43; C5 -0.44 -0.44 5.38; H6 -0.80 -0.36 6.40; C7 -0.64 0.47 4.38; H8 -1.20 1.41 4.45; Si(l) -1.12 -0.58 1.64; Si(l) 0.76 1.16 1.79; Si(l) 1.52 -2.34 2.28"}, "doubts": ["Some of these results are doubtful; see the notes after them."], "notes_on_the_results": {"doubts": ["cyclo[CCCHCHCH]* moves distant atoms of the slab or the layer by up to 1.08 Å, so its energy may include a change of the face itself.", "The layer itself may not last. In rev-vdW-DF2 a structure of it in which a copy rose out of contact with the slab lay 0.44 eV lower, and was set aside."]}, "run_times": ["a search for a fragment's layers with the learned potential PET-MAD (120 atoms): 4,148 s on 16 vCPUs (AMD EPYC).", "anneals by molecular dynamics, and relaxations with a learned potential, and not DFT (115 atoms): 154 s on one shared H100.", "relaxations with a learned potential, and not DFT, 2 runs (115 to 123 atoms): 2 to 24 s each on one shared H100.", "rev-vdW-DF2 relaxation of a slab in our DFT code, 8 runs (115 to 123 atoms): 82 to 216 s each on 16 vCPUs (AMD EPYC, Intel Xeon).", "rev-vdW-DF2 single point on a slab in our DFT code, with a search for lower electronic states, 4 runs (115 to 123 atoms): 35 to 911 s each on 16 vCPUs (AMD EPYC).", "a search for a fragment's poses with the learned potential PET-MAD (123 atoms): 1,139 s on 16 vCPUs (Intel Xeon).", "r²SCAN+rVV10 single point on a slab in our DFT code, with a search for lower electronic states, 2 runs (115 to 123 atoms): 249 to 252 s each on 16 vCPUs (AMD EPYC).", "optB88-vdW single point on a slab in our DFT code, with a search for lower electronic states, 2 runs (115 to 123 atoms): 71 to 83 s each on 16 vCPUs (AMD EPYC, Intel Xeon).", "RPBE single point on a slab in our DFT code, with a search for lower electronic states, 2 runs (115 to 123 atoms): 56 to 135 s each on 16 vCPUs (AMD EPYC, Intel Xeon).", "rev-vdW-DF2 force constants of an adsorbate by finite differences in our DFT code, 2 runs (123 atoms): 581 to 908 s each on 16 vCPUs (AMD EPYC, Intel Xeon)."]}